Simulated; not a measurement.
{"formula": "TlLaIn2Cl6", "space_group": "R3", "property": "refractive index and optical absorption", "method": {"name": "r²SCAN+rVV10 by independent particles, moved to HSE06's gap, without excitons, local fields, phonons or spin–orbit coupling", "program": "dft", "known_error": "In our tests on 54 crystals with direct gaps over 1.2 eV, it missed the refractive index measured below the gap by 3% on average, while Abbe numbers were about a quarter too high, and absorption near the edge was often only half the measured."}, "notes": ["r²SCAN+rVV10 misplaces the f levels of La, so the transitions from or to them are unreliable.", "The onsets share the error of HSE06's gap. In our tests on ten halides of Tl or Pb, HSE06 without spin–orbit coupling missed the measured gap by 0.3 eV on average, either way.", "In our tests on five halides of Tl or Pb, HSE06's gap with the coupling was 0.4 to 1.0 eV narrower than the measured one.", "Coordinates of k are in the reciprocal axes of the conventional cell.", "The remaining notes are on the crystal's structure and ground state.", "Without spin–orbit coupling, the gap in r²SCAN+rVV10 of a halide of Tl or Pb is typically about 10% too narrow.", "With spin–orbit coupling a gap in r²SCAN+rVV10 is usually too narrow, so it needn't be nearer the real one than the gap without."], "caution": "Some of these results are doubtful; see the notes after them.", "values": {"refractive_index_at_long_wavelengths": 2.02, "electronic_permittivity": 4.07, "refractive_index_at_589_nm": 2.1, "refractive_index_at_589_nm_by_polarisation": {"across c": 2.08, "along c": 2.15}, "birefringence_at_long_wavelengths": 0.045, "birefringence_at_589_nm": 0.072, "abbe_number": 16, "onset_of_direct_absorption_at_1_per_μm_eV": 3.93, "onset_above_band_gap_eV": 0.18, "onset_of_direct_absorption_at_10_per_μm_eV": 4.0, "direct_absorption_at_589_nm_per_μm": 0, "efficiency_of_an_ideal_solar_cell_0.5_μm_thick_by_direct_absorption_percent": 0.1}, "structure": {"cell": {"a": 8.078, "c": 16.507}, "sites": [["Tl", "3a", 0, 0, 0], ["La", "3a", 0, 0, 0.467], ["In", "3a", 0, 0, 0.222], ["In", "3a", 0, 0, 0.7432], ["Cl", "9b", -0.0163, 0.5884, 0.1993], ["Cl", "9b", 0.0796, 0.4159, 0.0164]], "relaxed_in": "r²SCAN+rVV10", "starting_structure": "a calculated one from the Alexandria database"}, "ground_state": {"method": "r²SCAN+rVV10", "program": "dft", "energy_above_hull_meV_per_atom": 89, "magnetic_order": "none"}, "notes_on_the_results": {"notes": ["Every transition is moved up by 0.61 eV, which makes the least direct gap 3.93 eV, as in HSE06. The band gap in HSE06 is 3.75 eV, and without phonons nothing is absorbed between the two.", "The transition across r²SCAN+rVV10's least direct gap, at the zone-boundary point k = (0, 0, 1.5), is allowed: its Kane energy 2|p|²/m is 1.23 eV, as a mean over polarisations (0.00 across c and 3.7 along c).", "The polarisations' onsets lie close together: their spread, from where one reaches 1 per μm to where all do, is 0.05 eV.", "Up to 11 eV, the mean ε₂, smoothed by 0.1 eV, has peaks of 3.9 at 4.6 eV, 6.3 at 6.3 eV, 6.4 at 6.9 eV and 3.4 at 9.2 eV.", "Spin–orbit coupling, which is left out, narrows the least direct gap by 0.18 eV, and may move the onsets by as much.", "The remaining notes are on the crystal's structure and ground state.", "The crystal's relaxation moved far from the starting structure."]}, "run_times": {"this_property": ["HSE06 single point with band energies (10 atoms, 3×3×3 k-mesh, bands at 4 k-points): 30 s on 16 vCPUs (Intel Xeon).", "r²SCAN+rVV10 single point with independent-particle optics (10 atoms, 4×4×4 k-mesh, 113 bands, k·p interpolation between the k-points): 77 s on 4 vCPUs (Intel Xeon).", "r²SCAN+rVV10 single point with independent-particle optics (10 atoms, 4×4×4 k-mesh, 1 k-point for the optics, 35 empty bands): 57 s on 4 vCPUs (Intel Xeon).", "Together these used 17 vCPU-minutes."]}}